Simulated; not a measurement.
{"reaction": "Al(NHtBu)3 → Al(NHtBu)2 + NHtBu", "what": "Loss of NHtBu from tris(tert-butylamido)aluminium as a radical, in the gas", "ligands": {"NHtBu": "tert-butylamido"}, "about": "Each species is calculated as one uncharged molecule in vacuum, in its lowest form found, whatever its form in a real solid, liquid or vapour. Molecules are chosen to fill series, and some have never been made.", "series": ["Loss of NHtBu from M(NHtBu)3 as a radical, in the gas", "Loss of X from AlX3 as a radical, in the gas", "Loss of NHtBu from Al(NHtBu)Z2 as a radical, in the gas"], "method": {"program": "The DFT code, in Gaussian basis sets, with all electrons and scalar relativity (X2C).", "structures": "Shapes, conformers and spins were searched with the learned potential OrbMol-v2. The lowest few of each spin were then relaxed in PBE0-D3(BJ), which also gave the harmonic vibrations. That used x2c-TZVPPall on C and H, and the energies' basis on other atoms.", "energies": "Single points on those structures, each with a search for lower electronic states, in x2c-TZVPPall (quadruple zeta from K on) with added diffuse functions, and with no counterpoise correction. Open shells are unrestricted, and so is a singlet where that lowers it. Each species has the spin that is lowest in ωB97M-V, which is the main method. ωB97M(2) is a double hybrid.", "CCSD(T)": "On restricted Hartree–Fock orbitals, in x2c-TZVPPall, plus MP2's change on going to x2c-QZVPPall with added diffuse functions. Hf to Hg instead have cc-pwCVTZ-PP and cc-pwCVQZ-PP, with core potentials. The valence is correlated, with any shells just under it, and the rest is frozen. It isn't extrapolated to a complete basis.", "thermal_terms": "An ideal gas at 1 bar, of rigid rotors with PBE0-D3(BJ)'s unscaled harmonic vibrations. The entropy of modes under about 100 cm⁻¹ is damped by Grimme's formula. Only one conformer counts, so entropies and free energies of floppy molecules are rough. All the methods share these terms, and the spin–orbit shift.", "charges_and_bond_orders": "Intrinsic charges and spin populations come from the DFT code's own form of intrinsic atomic orbitals, and bond orders are Wiberg–Mayer indices in similar orbitals.", "spin_orbit_coupling": "Only degenerate radicals' first-order lowering is counted, from their PBE0 orbitals, or for a free atom from the DFT code's built-in PBE atom."}, "check_against_measurements": "This reaction counts as unchecked, as the check had too few cases like it. On 36 measured main-group bond enthalpies (nearly all to H, halogens or alkyls, and none of them to Ga or In), ωB97M-V is off by a mean of 10 kJ/mol (3.1%), and passes the marks that were set beforehand.", "check_of_the_search": "Of 139 random reactions that were searched again, with 2.5 times the effort and other random starts, 0 of 263 species and 2 of 32 saddles came out over 4 kJ/mol lower. The largest fall in a barrier was 41 kJ/mol (13%). The reaction enthalpies moved by a mean of 0.1 kJ/mol (0.04%). That leaves out 1 whose repeat hadn't ended.", "products_less_reactants": {"enthalpy_at_298_K_kJ_per_mol": {"ωB97M-V": 424.5, "PBE0-D3(BJ)": 388.9, "r²SCAN-D4": 381.5, "ωB97M(2)": 414.4, "CCSD(T)": 413.2}, "agreement": "The 5 values agree on its sign. They span 43 kJ/mol, or 10% of ωB97M-V's.", "its_parts_kJ_per_mol": {"ωB97M-V electronic energy": 437.7, "spin–orbit shift": 0.0, "PBE0-D3(BJ) zero-point energy": -14.8, "heating to 298 K": 1.6}, "PBE0-D3(BJ)_entropy_at_298_K_J_per_mol_K": 215, "ωB97M-V_Gibbs_energy_at_1_bar_kJ_per_mol": {"298 K": 360, "500 K": 314, "700 K": 268}, "D3(BJ)_dispersion's_part_of_PBE0's_value_kJ_per_mol": 16.8}, "the_broken_bond_in_PBE0-D3(BJ)": {"ligand": "NHtBu", "distances_Å": {"Al–N": 1.781}, "bond_order": 0.89, "relaxed_force_constant_N_per_m": 360, "ligand's_intrinsic_charge_e": -0.39, "ligand's_Bader_charge_e": -0.81, "electronic_energy_to_part_the_unrelaxed_fragments_kJ_per_mol": 407, "their_relaxation_afterwards_kJ_per_mol": {"the rest": -3, "the ligand": -3}}, "ceilings_on_the_rate": {"method": "A rough ceiling, as no path was searched: the equilibrium constant, times the rate at which the two products would rejoin if every collision of hard spheres 5 Å across did so, and at most kT/h. A barrier to rejoining, a change of spin or the need to line up makes the real rate lower, perhaps by powers of ten. It's the forward rate alone, in the high-pressure limit, so a small molecule at a reactor's pressure can be far slower, and a surface far faster. The rates aren't checked against measurements, and an error of 10 kJ/mol changes one 8-fold at 300 °C. The methods share their entropies, whose error can be tenfold too, and isn't in the spread.", "200 °C": {"log10_of_the_rate_per_s": {"ωB97M-V": -25.6, "PBE0-D3(BJ)": -21.7, "r²SCAN-D4": -20.9, "ωB97M(2)": -24.5, "CCSD(T)": -24.4}, "spread_across_methods_in_powers_of_ten": 4.7, "in_ωB97M-V": {"set_by": "the products' parting", "ΔH_kJ_per_mol": 423, "log10_of_the_prefactor_of_exp(−ΔH/RT)_per_s": 21.1}}, "300 °C": {"log10_of_the_rate_per_s": {"ωB97M-V": -17.4, "PBE0-D3(BJ)": -14.2, "r²SCAN-D4": -13.5, "ωB97M(2)": -16.5, "CCSD(T)": -16.4}, "spread_across_methods_in_powers_of_ten": 3.9, "in_ωB97M-V": {"set_by": "the products' parting", "ΔH_kJ_per_mol": 422, "log10_of_the_prefactor_of_exp(−ΔH/RT)_per_s": 21.1}}, "400 °C": {"log10_of_the_rate_per_s": {"ωB97M-V": -11.6, "PBE0-D3(BJ)": -8.9, "r²SCAN-D4": -8.3, "ωB97M(2)": -10.8, "CCSD(T)": -10.8}, "spread_across_methods_in_powers_of_ten": 3.3, "in_ωB97M-V": {"set_by": "the products' parting", "ΔH_kJ_per_mol": 421, "log10_of_the_prefactor_of_exp(−ΔH/RT)_per_s": 21.1}}}, "species": [{"species": "Al(NHtBu)3", "name": "tris(tert-butylamido)aluminium", "formula": "C12H30AlN3", "spin": "singlet", "starts_relaxed": {"by the learned potential": 48, "by DFT, until clearly higher": 2}, "in_PBE0-D3(BJ)": {"bonds_to_the_centre": [{"ligand": "NHtBu", "count": 3, "distances_Å": {"Al–N": 1.781}, "bond_order": 0.89, "relaxed_force_constant_N_per_m": 360, "ligand's_intrinsic_charge_e": -0.39}], "angles_degrees": {"N–Al–N": [120]}, "centre's_charge_e": {"intrinsic": 1.16, "Bader": 2.44}, "dipole_moment_D": 0.02, "highest_filled_level_eV": -6.1, "orbital_gap_eV": 5.71, "zero_point_energy_kJ_per_mol": 1092.3, "entropy_at_298_K_J_per_mol_K": 623, "strongest_harmonic_infrared_bands_[cm⁻¹,km/mol]": [[1059, 170], [1273, 475], [1405, 171], [3035, 202], [3128, 270]], "atoms_Å": "Al 0.000 0.000 0.000; C 2.813 2.556 -1.238; C 1.807 2.420 -0.095; C 2.430 2.961 1.193; C 0.568 3.238 -0.426; N 1.458 1.019 0.084; H 3.118 3.596 -1.384; H 2.380 2.185 -2.168; H 3.711 1.969 -1.027; H 3.320 2.384 1.457; H 2.727 4.007 1.087; H 1.720 2.881 2.018; H 0.830 4.288 -0.562; H 0.106 2.886 -1.351; H -0.163 3.179 0.385; H 2.292 0.498 0.312; C 0.841 -3.441 1.887; C 1.159 -2.731 0.570; C 2.511 -2.046 0.691; C 1.221 -3.762 -0.558; N 0.120 -1.754 0.282; H -0.132 -3.935 1.828; H 0.804 -2.720 2.705; H 1.590 -4.201 2.123; H 3.290 -2.778 0.909; H 2.504 -1.314 1.502; H 2.777 -1.545 -0.243; H 1.457 -3.271 -1.504; H 0.256 -4.263 -0.670; H 1.977 -4.526 -0.362; H -0.770 -2.227 0.222; C -3.847 1.007 0.506; C -2.961 0.304 -0.523; C -3.074 -1.201 -0.329; C -3.441 0.661 -1.931; N -1.582 0.736 -0.355; H -3.524 0.753 1.517; H -4.896 0.724 0.392; H -3.777 2.092 0.392; H -2.759 -1.486 0.678; H -2.464 -1.734 -1.062; H -4.108 -1.524 -0.458; H -3.361 1.739 -2.098; H -2.825 0.158 -2.678; H -4.484 0.373 -2.085; H -1.532 1.736 -0.481"}}, {"species": "Al(NHtBu)2", "name": "bis(tert-butylamido)aluminium", "formula": "C8H20AlN2", "spin": "doublet", "⟨S²⟩_in_ωB97M-V": 0.751, "starts_relaxed": {"by the learned potential": 32, "by DFT, until clearly higher": 2}, "in_PBE0-D3(BJ)": {"bonds_to_the_centre": [{"ligand": "NHtBu", "count": 2, "distances_Å": {"Al–N": 1.786}, "bond_order": 0.95, "relaxed_force_constant_N_per_m": 350, "ligand's_intrinsic_charge_e": -0.37}], "angles_degrees": {"N–Al–N": [122]}, "centre's_charge_e": {"intrinsic": 0.73, "Bader": 1.64}, "centre's_intrinsic_spin_population": 0.9, "dipole_moment_D": 0.77, "highest_filled_level_eV": -5.23, "orbital_gap_eV": 3.47, "zero_point_energy_kJ_per_mol": 725.6, "entropy_at_298_K_J_per_mol_K": 506, "strongest_harmonic_infrared_bands_[cm⁻¹,km/mol]": [[1041, 109], [1263, 297], [3035, 123], [3117, 98], [3128, 196]], "atoms_Å": "Al 0.000 0.000 0.000; C 2.406 -1.397 -2.833; C 2.466 -0.838 -1.412; C 2.416 -1.988 -0.417; C 3.772 -0.065 -1.226; N 1.333 0.049 -1.187; H 3.254 -2.054 -3.039; H 2.425 -0.584 -3.564; H 1.483 -1.961 -2.979; H 1.494 -2.564 -0.531; H 3.259 -2.664 -0.571; H 2.461 -1.618 0.611; H 4.641 -0.703 -1.408; H 3.821 0.776 -1.921; H 3.836 0.331 -0.211; H 1.347 0.816 -1.846; C -0.609 2.695 -1.789; C -1.637 2.448 -0.695; C -1.657 3.643 0.258; C -3.018 2.280 -1.329; N -1.286 1.239 0.043; H -0.583 1.859 -2.491; H 0.386 2.833 -1.359; H -0.859 3.596 -2.351; H -1.935 4.562 -0.264; H -0.675 3.782 0.712; H -2.381 3.480 1.060; H -3.771 2.087 -0.561; H -3.017 1.435 -2.020; H -3.317 3.178 -1.875; H -1.968 1.074 0.774"}}, {"species": "NHtBu", "name": "tert-butylaminyl radical", "formula": "C4H10N", "smiles": "CC(C)(C)[NH]", "spin": "doublet", "⟨S²⟩_in_ωB97M-V": 0.754}], "run_times": ["search over shapes, conformers and spins, with the learned potential OrbMol-v2, 3 runs (15 to 46 atoms): 44 to 551 s each on 4 vCPUs (AMD EPYC).", "PBE0-D3(BJ) relaxations and vibrations, in the DFT code, 2 runs (31 to 46 atoms): 204 to 779 s each on 16 vCPUs (AMD EPYC, Intel Xeon).", "single points in four functionals, with PBE0's charges and bond orders, in the DFT code, 2 runs (31 to 46 atoms): 77 to 483 s each on 16 vCPUs (AMD EPYC, Intel Xeon).", "PBE0-D3(BJ) relaxations and vibrations, in the DFT code (15 atoms): 48 s on 4 vCPUs (AMD EPYC).", "single points in four functionals, with PBE0's charges and bond orders, in the DFT code (15 atoms): 65 s on 4 vCPUs (AMD EPYC).", "CCSD(T) in a triple-zeta basis, and MP2 in a quadruple-zeta one, in the DFT code, 2 runs (31 to 46 atoms): 81 to 167 s each on one H200.", "CCSD(T) in a triple-zeta basis, and MP2 in a quadruple-zeta one, in the DFT code (15 atoms): 133 s on 16 vCPUs (AMD EPYC).", "PBE0-D3(BJ) single points of the two unrelaxed fragments, in the DFT code (31 atoms): 10 s on 16 vCPUs (AMD EPYC)."]}